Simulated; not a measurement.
{"formula": "SrSiF6", "space_group": "R-3m", "property": "band gap", "method": {"name": "HSE06, without phonons or spin–orbit coupling, but for the values that name the coupling", "program": "dft"}, "caution": "The crystal's structure or ground state is in some doubt; see the notes after the results.", "values": {"band_gap_eV": 10.07, "gap_type": "direct", "valence_top_at": "Γ", "conduction_bottom_at": "Γ", "least_direct_gap_eV": 10.07, "band_gap_with_spin_orbit_eV": 10.07}, "structure": {"cell": {"a": 6.968, "c": 6.643}, "sites": [["Sr", "3a", 0, 0, 0], ["Si", "3b", 0, 0, 0.5], ["F", "18h", 0.1129, 0.8871, 0.651]], "relaxed_in": "r²SCAN", "starting_structure": "a calculated one, made by putting other elements into a structure from the Materials Project or the Crystallography Open Database and relaxing it with the learned potential PET-OMat"}, "ground_state": {"method": "r²SCAN", "program": "dft", "energy_above_hull_meV_per_atom": 0, "band_gap_eV": 8.69, "magnetic_order": "none"}, "notes_on_the_results": {"notes": ["Spin–orbit coupling doesn't change the gap in r²SCAN on this structure, and so is taken not to change HSE06's.", "The remaining notes are on the crystal's structure and ground state.", "Learned potentials relaxed some other structures of this formula and put them higher, and DFT didn't calculate them, so one may still be lower."], "on_the_method": {"known_error": "In our tests on 19 halides to which it gave over 6 eV, HSE06 was 2 eV narrower than the measured gap on average."}}, "run_times": {"this_property": ["HSE06 single point (8 atoms, 4×4×4 k-mesh): 6 s on 16 vCPUs (AMD EPYC).", "r²SCAN+SOC single point with band energies (8 atoms, 5×5×5 k-mesh, with a search for the band edges over many further k-points): 6 s on 16 vCPUs (AMD EPYC).", "Together these used 3.2 vCPU-minutes.", "Of these, the runs added for a study of the band edges with spin–orbit coupling (methods run: r²SCAN+SOC) used 96 vCPU-seconds.", "A calculation may also rest on runs that weren't added for it."]}}